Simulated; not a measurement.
{"material": "amorphous B₂O₃ on InP", "family": "amorphous insulators on silicon, germanium and other cubic channels", "design": {"channel": "InP", "host": "B", "guest": null, "share": 0.3, "nitrogen": 0}, "what": "one periodic stack of amorphous B₂O₃ and InP(001), with two interfaces", "formula": "In48B72O120P40", "method": "A stack is periodic, with two abrupt interfaces on InP(001), and has no native oxide, interlayer, hydrogen or fixed charge. Both of the channel's faces end in In. The insulator has just enough extra anions to take the electrons of the faces' cut bonds. The insulator was melted and quenched between the faces by the learned potential PET-MAD, with every mass set to 25 u, under restraints that keep the channel whole, its back bonds free of anions, the anions apart and the film unpolarised. Then r²SCAN relaxed it for up to about eight steps at one k-point, with the channel's inner planes held, and lined up the two sides by the potentials at their atoms. The insulator's edges are medians over 6 cells of the glass alone, which PET-MAD quenched and r²SCAN relaxed. They are from PBE0 with 1/ε∞ of exact exchange, in one snapshot of PET-MAD's zero-point and 300 K vibrations. The channel's edges are HSE06's at r²SCAN's lattice, with the valence edge raised as spin–orbit coupling raises r²SCAN's. The code is our DFT code, but for the channel's lattice and spin–orbit shift and the glass's ε∞, which are VASP's.", "check_against_measurements": {"summary": "This method failed its check, against internal photoemission from one group on 12 channels and photoemission from seven groups on silicon. Between channels, a change in the insulator's conduction edge over the channel's valence edge was 0.68 eV off (root mean square), where 0.5 was allowed and predicting no change gives 0.70. A change of insulator was 0.69 eV off for electrons, against 0.64, and 0.87 for holes, against 0.92. Without silica, both were about twice as far off as predicting no change. Against internal photoemission, the conduction edges of insulators other than silica lay 0.5 eV too low on silicon, on average, and 0.5 eV too high on germanium. Barriers for holes were 0.7 eV too high on average, and Al₂O₃'s and HfO₂'s on silicon 0.9 to 2.3 eV too high. Nine of the alloy channels weren't compared, SiGe among them. The channel's gap, which the barrier for electrons subtracts, is unchecked, as are the density, the permittivity and the bonds.", "properties": {}}, "caveats": ["The potential feels no long-range field, and it sets where the ions near the interface end up, and so the interface's dipole. Melting eight pairs again in r²SCAN moved their mean barriers by up to 0.7 eV, and the standard errors leave that out.", "A stack has a gap if r²SCAN gives it over 0.3 eV at its one k-point. The others are averaged in, and the mean is unsound if they are the majority.", "By our own rule, a cell is partly crystallised if its cations' strongest Bragg peak is over half a perfect crystal's. Glassy ones have 0.15 to 0.4 of it, and some lie between.", "The hybrid's gaps of these glasses can miss those of real films by about 2 eV either way. Silica's is 9.9 eV against a measured 8.9 (Afanas'ev and Stesmans, 2000)."], "this_stack": {"electron_barrier_ev": 5.166, "hole_barrier_ev": 3.888, "r2scan_gap_at_one_k_point_ev": 1.931}, "mean_of_all_stacks": {"electron_barrier_ev": 5.051, "hole_barrier_ev": 4.004, "percent_with_a_gap": 100.0}, "partly_crystallised": false, "strongest_bragg_peak_of_the_cations": 0.129, "mean_atom_of_the_channel_faces": {"bonds_to_insulator_anions": 2.5, "bonds_to_insulator_cations": 0.125, "bonds_along_the_face": 0.0, "share_with_under_four_bonds": 0.0}, "largest_force_left_ev_angstrom": 0.074, "quench_ps": 13.8, "structure_from_learned_potential": {"lattice_angstrom": [[11.81, 0.0, 0.0], [0.0, 11.81, 0.0], [0.0, 0.0, 35.843]], "sites_fractional": [["In", 0.0251, 0.0225, 0.3995], ["In", 0.2528, 0.2426, 0.4095], ["In", 0.9941, 0.5064, 0.4001], ["In", 0.2505, 0.7415, 0.4168], ["In", 0.4908, 0.9897, 0.412], ["In", 0.7775, 0.2596, 0.413], ["In", 0.4808, 0.4836, 0.4118], ["In", 0.7655, 0.7501, 0.4193], ["P", 0.1313, 0.3748, 0.369], ["P", 0.3756, 0.1204, 0.369], ["P", 0.1379, 0.8677, 0.3696], ["P", 0.3739, 0.6224, 0.3713], ["P", 0.6274, 0.37, 0.3738], ["P", 0.8754, 0.1332, 0.366], ["P", 0.633, 0.8709, 0.375], ["P", 0.864, 0.6353, 0.3667], ["In", 0.0039, 0.255, 0.3273], ["In", 0.2512, 0.9993, 0.3281], ["In", 0.0029, 0.7533, 0.329], ["In", 0.2532, 0.5022, 0.3283], ["In", 0.5025, 0.2495, 0.3303], ["In", 0.7473, 0.9976, 0.3302], ["In", 0.5048, 0.7508, 0.3314], ["In", 0.7427, 0.4973, 0.3297], ["P", 0.125, 0.125, 0.2883], ["P", 0.375, 0.375, 0.2883], ["P", 0.125, 0.625, 0.2883], ["P", 0.375, 0.875, 0.2883], ["P", 0.625, 0.125, 0.2883], ["P", 0.875, 0.375, 0.2883], ["P", 0.625, 0.625, 0.2883], ["P", 0.875, 0.875, 0.2883], ["In", 0.0, 0.0, 0.2471], ["In", 0.25, 0.25, 0.2471], ["In", 0.0, 0.5, 0.2471], ["In", 0.25, 0.75, 0.2471], ["In", 0.5, 0.0, 0.2471], ["In", 0.75, 0.25, 0.2471], ["In", 0.5, 0.5, 0.2471], ["In", 0.75, 0.75, 0.2471], ["P", 0.125, 0.375, 0.2059], ["P", 0.375, 0.125, 0.2059], ["P", 0.125, 0.875, 0.2059], ["P", 0.375, 0.625, 0.2059], ["P", 0.625, 0.375, 0.2059], ["P", 0.875, 0.125, 0.2059], ["P", 0.625, 0.875, 0.2059], ["P", 0.875, 0.625, 0.2059], ["In", 0.0, 0.25, 0.1647], ["In", 0.25, 0.0, 0.1647], ["In", 0.0, 0.75, 0.1647], ["In", 0.25, 0.5, 0.1647], ["In", 0.5, 0.25, 0.1647], ["In", 0.75, 0.0, 0.1647], ["In", 0.5, 0.75, 0.1647], ["In", 0.75, 0.5, 0.1647], ["P", 0.125, 0.125, 0.1236], ["P", 0.375, 0.375, 0.1236], ["P", 0.125, 0.625, 0.1236], ["P", 0.375, 0.875, 0.1236], ["P", 0.625, 0.125, 0.1236], ["P", 0.875, 0.375, 0.1236], ["P", 0.625, 0.625, 0.1236], ["P", 0.875, 0.875, 0.1236], ["In", 0.0006, 0.9947, 0.0802], ["In", 0.2511, 0.2471, 0.0833], ["In", 0.003, 0.5, 0.0825], ["In", 0.2524, 0.7459, 0.0813], ["In", 0.506, 0.992, 0.0842], ["In", 0.7551, 0.2472, 0.0837], ["In", 0.5008, 0.5032, 0.0825], ["In", 0.7566, 0.7483, 0.0812], ["P", 0.1338, 0.3763, 0.0416], ["P", 0.3728, 0.1102, 0.0451], ["P", 0.1176, 0.8553, 0.0393], ["P", 0.3809, 0.6244, 0.0393], ["P", 0.6369, 0.3803, 0.0434], ["P", 0.8689, 0.1239, 0.0399], ["P", 0.6328, 0.8808, 0.0413], ["P", 0.8824, 0.6209, 0.0407], ["In", 0.9996, 0.2549, 0.0049], ["In", 0.2408, 0.9892, 0.0049], ["In", 0.0086, 0.7145, 0.991], ["In", 0.2712, 0.4807, 0.9994], ["In", 0.5077, 0.242, 0.0147], ["In", 0.7255, 0.0215, 0.9961], ["In", 0.5162, 0.7478, 0.0009], ["In", 0.7621, 0.4926, 0.9988], ["B", 0.4, 0.2235, 0.8488], ["B", 0.6167, 0.7895, 0.7292], ["B", 0.8924, 0.5261, 0.7593], ["O", 0.3152, 0.2799, 0.8668], ["O", 0.6717, 0.0007, 0.4613], ["B", 0.1103, 0.0326, 0.7629], ["O", 0.0485, 0.2002, 0.6095], ["B", 0.0433, 0.2843, 0.9142], ["O", 0.8194, 0.063, 0.6166], ["B", 0.337, 0.2678, 0.7387], ["O", 0.6959, 0.481, 0.7201], ["B", 0.4661, 0.5812, 0.6951], ["B", 0.4639, 0.5976, 0.7641], ["B", 0.1503, 0.3408, 0.4847], ["O", 0.54, 0.5218, 0.779], ["B", 0.273, 0.7864, 0.5549], ["B", 0.6872, 0.8731, 0.5513], ["O", 0.7721, 0.3186, 0.9268], ["O", 0.3357, 0.5685, 0.871], ["O", 0.1165, 0.5107, 0.5642], ["B", 0.131, 0.2941, 0.7436], ["O", 0.1268, 0.6705, 0.6361], ["B", 0.6403, 0.1156, 0.4566], ["O", 0.0698, 0.0549, 0.7277], ["B", 0.2325, 0.8512, 0.8603], ["B", 0.2207, 0.9891, 0.9142], ["O", 0.0155, 0.5116, 0.6213], ["O", 0.2125, 0.0882, 0.614], ["O", 0.1883, 0.6511, 0.9077], ["O", 0.2795, 0.2773, 0.933], ["O", 0.9388, 0.217, 0.8213], ["O", 0.115, 0.0318, 0.927], ["B", 0.4168, 0.7828, 0.4622], ["O", 0.6326, 0.3786, 0.5203], ["O", 0.94, 0.8111, 0.9517], ["O", 0.8899, 0.3754, 0.9761], ["O", 0.2147, 0.8837, 0.8959], ["B", 0.3735, 0.9617, 0.5593], ["O", 0.9457, 0.8868, 0.5014], ["O", 0.2505, 0.8102, 0.658], ["O", 0.9068, 0.8308, 0.6226], ["O", 0.5032, 0.7963, 0.488], ["B", 0.4, 0.5208, 0.8441], ["B", 0.8234, 0.1466, 0.5967], ["O", 0.7854, 0.3476, 0.8352], ["O", 0.8042, 0.589, 0.9526], ["B", 0.0759, 0.1529, 0.467], ["B", 0.2649, 0.9172, 0.7948], ["O", 0.7654, 0.8289, 0.4737], ["B", 0.3869, 0.3616, 0.7985], ["O", 0.4537, 0.9813, 0.9086], ["O", 0.6052, 0.1464, 0.9746], ["B", 0.3246, 0.1029, 0.6075], ["B", 0.7399, 0.4188, 0.5126], ["O", 0.1554, 0.2272, 0.4866], ["O", 0.3716, 0.066, 0.5747], ["B", 0.0607, 0.4729, 0.7133], ["O", 0.2978, 0.9647, 0.9502], ["O", 0.8952, 0.3874, 0.4319], ["B", 0.1175, 0.1307, 0.6306], ["B", 0.7867, 0.4428, 0.8138], ["B", 0.8821, 0.307, 0.5542], ["O", 0.3877, 0.8679, 0.4369], ["B", 0.0163, 0.1956, 0.7939], ["B", 0.9426, 0.8394, 0.6587], ["B", 0.9524, 0.6722, 0.5372], ["O", 0.3505, 0.4564, 0.8167], ["B", 0.2446, 0.2665, 0.8962], ["O", 0.9886, 0.5077, 0.7402], ["O", 0.446, 0.124, 0.861], ["O", 0.7159, 0.2003, 0.4619], ["B", 0.2042, 0.595, 0.9405], ["B", 0.9745, 0.9706, 0.4763], ["O", 0.2364, 0.9272, 0.8315], ["O", 0.2882, 0.5186, 0.9451], ["O", 0.6532, 0.171, 0.9096], ["B", 0.7186, 0.9304, 0.4867], ["O", 0.6787, 0.8622, 0.7085], ["O", 0.1813, 0.3297, 0.5836], ["B", 0.3937, 0.0595, 0.8876], ["O", 0.055, 0.8344, 0.6674], ["O", 0.1201, 0.7774, 0.4675], ["O", 0.2176, 0.8188, 0.5228], ["O", 0.4174, 0.5833, 0.7299], ["B", 0.5849, 0.5235, 0.8146], ["B", 0.9736, 0.3317, 0.4541], ["O", 0.3062, 0.4865, 0.5842], ["O", 0.1244, 0.3771, 0.7168], ["O", 0.5336, 0.0049, 0.6333], ["O", 0.8607, 0.7152, 0.5201], ["O", 0.8155, 0.9674, 0.9529], ["O", 0.9253, 0.7244, 0.4563], ["B", 0.4506, 0.7045, 0.6368], ["O", 0.6667, 0.6107, 0.4354], ["O", 0.8687, 0.8538, 0.6878], ["O", 0.0858, 0.64, 0.4244], ["O", 0.8231, 0.1979, 0.8747], ["O", 0.2449, 0.4014, 0.4946], ["O", 0.718, 0.9513, 0.5239], ["O", 0.7177, 0.8441, 0.6443], ["O", 0.537, 0.1312, 0.4412], ["O", 0.876, 0.463, 0.7908], ["B", 0.3355, 0.5998, 0.5861], ["B", 0.7256, 0.6706, 0.9587], ["O", 0.1359, 0.1255, 0.4306], ["O", 0.251, 0.7389, 0.8521], ["B", 0.2892, 0.9079, 0.6748], ["O", 0.7587, 0.8512, 0.5794], ["B", 0.7499, 0.2299, 0.9022], ["B", 0.7551, 0.8532, 0.6802], ["O", 0.8349, 0.3788, 0.5289], ["B", 0.4778, 0.9099, 0.6452], ["O", 0.2827, 0.675, 0.5629], ["O", 0.4024, 0.9284, 0.674], ["B", 0.3836, 0.2865, 0.9487], ["B", 0.5805, 0.1844, 0.9387], ["O", 0.93, 0.9617, 0.4413], ["O", 0.3928, 0.3376, 0.983], ["O", 0.9959, 0.3138, 0.5583], ["B", 0.5063, 0.8543, 0.5209], ["B", 0.8751, 0.3574, 0.9384], ["B", 0.6687, 0.5364, 0.463], ["O", 0.0466, 0.0546, 0.4875], ["O", 0.3596, 0.6844, 0.4591], ["O", 0.637, 0.6737, 0.7279], ["B", 0.1296, 0.7656, 0.5064], ["O", 0.7528, 0.5053, 0.4869], ["O", 0.4343, 0.6909, 0.7848], ["O", 0.0591, 0.3979, 0.4692], ["B", 0.8528, 0.2556, 0.8426], ["O", 0.0272, 0.2073, 0.9438], ["O", 0.061, 0.6939, 0.525], ["O", 0.939, 0.603, 0.5677], ["O", 0.6305, 0.634, 0.979], ["O", 0.1383, 0.6144, 0.9724], ["O", 0.2278, 0.2287, 0.743], ["O", 0.3592, 0.3657, 0.4403], ["O", 0.0466, 0.2795, 0.7691], ["O", 0.2814, 0.0755, 0.894], ["B", 0.0723, 0.5732, 0.6475], ["B", 0.0376, 0.7114, 0.4496], ["B", 0.2582, 0.6518, 0.877], ["O", 0.4777, 0.2365, 0.9326], ["O", 0.3687, 0.8799, 0.7837], ["O", 0.1931, 0.9541, 0.7676], ["O", 0.393, 0.1517, 0.6336], ["O", 0.5276, 0.4897, 0.6834], ["B", 0.092, 0.1097, 0.9521], ["O", 0.5861, 0.3181, 0.7125], ["B", 0.347, 0.3785, 0.4789], ["O", 0.5303, 0.834, 0.7496], ["B", 0.4096, 0.9322, 0.9406], ["B", 0.4428, 0.8005, 0.7723], ["O", 0.4381, 0.3685, 0.5026], ["O", 0.3185, 0.8718, 0.5759], ["B", 0.125, 0.0429, 0.6945], ["B", 0.2026, 0.4424, 0.5764], ["O", 0.2233, 0.9849, 0.6918], ["O", 0.3708, 0.355, 0.7611], ["O", 0.553, 0.1672, 0.6722], ["O", 0.4344, 0.943, 0.5273], ["B", 0.1427, 0.7719, 0.6541], ["B", 0.7162, 0.5896, 0.7319], ["B", 0.5128, 0.2377, 0.6992], ["O", 0.4888, 0.8094, 0.6272], ["O", 0.0631, 0.0899, 0.7924], ["B", 0.545, 0.4021, 0.4971], ["O", 0.8178, 0.6099, 0.7484], ["O", 0.1297, 0.2766, 0.89], ["O", 0.4502, 0.6737, 0.6734], ["B", 0.0764, 0.2797, 0.5838], ["B", 0.6008, 0.4296, 0.7057], ["O", 0.418, 0.6276, 0.6105], ["O", 0.9714, 0.2188, 0.4564], ["O", 0.4378, 0.2709, 0.8162], ["O", 0.964, 0.3673, 0.9133], ["B", 0.0241, 0.5432, 0.5838], ["B", 0.7927, 0.8463, 0.6151], ["B", 0.4932, 0.1073, 0.6466], ["O", 0.6991, 0.5167, 0.8177], ["O", 0.4058, 0.2194, 0.713], ["B", 0.834, 0.853, 0.951], ["O", 0.7366, 0.7839, 0.9514], ["O", 0.0797, 0.542, 0.6835], ["O", 0.5166, 0.5323, 0.8452], ["O", 0.0801, 0.103, 0.665], ["O", 0.1192, 0.111, 0.9892], ["B", 0.8779, 0.7933, 0.4907], ["O", 0.4682, 0.8645, 0.9628], ["O", 0.5658, 0.4728, 0.4661], ["O", 0.5843, 0.822, 0.5473], ["O", 0.8144, 0.2351, 0.5748]]}, "structure_after_r2scan": {"lattice_angstrom": [[11.81, 0.0, 0.0], [0.0, 11.81, 0.0], [0.0, 0.0, 35.843]], "sites_fractional": [["In", 0.0148, 0.0231, 0.3984], ["In", 0.2524, 0.2422, 0.412], ["In", 0.9893, 0.5025, 0.4012], ["In", 0.2458, 0.7349, 0.4141], ["In", 0.4812, 0.9802, 0.4138], ["In", 0.7589, 0.2642, 0.4124], ["In", 0.4606, 0.5122, 0.4176], ["In", 0.7674, 0.7525, 0.4211], ["P", 0.129, 0.3722, 0.3703], ["P", 0.3745, 0.1187, 0.3707], ["P", 0.1326, 0.8696, 0.3699], ["P", 0.3671, 0.6254, 0.3668], ["P", 0.6118, 0.3833, 0.3767], ["P", 0.8655, 0.1362, 0.3666], ["P", 0.6309, 0.8703, 0.3765], ["P", 0.8612, 0.6347, 0.368], ["In", 0.0011, 0.2524, 0.328], ["In", 0.2502, 0.9991, 0.3287], ["In", 0.0007, 0.7507, 0.3293], ["In", 0.2475, 0.4967, 0.3275], ["In", 0.5029, 0.251, 0.3318], ["In", 0.7447, 0.9961, 0.3302], ["In", 0.5061, 0.7525, 0.3308], ["In", 0.7388, 0.4952, 0.3308], ["P", 0.125, 0.125, 0.2883], ["P", 0.375, 0.375, 0.2883], ["P", 0.125, 0.625, 0.2883], ["P", 0.375, 0.875, 0.2883], ["P", 0.625, 0.125, 0.2883], ["P", 0.875, 0.375, 0.2883], ["P", 0.625, 0.625, 0.2883], ["P", 0.875, 0.875, 0.2883], ["In", 0.0, 0.0, 0.2471], ["In", 0.25, 0.25, 0.2471], ["In", 0.0, 0.5, 0.2471], ["In", 0.25, 0.75, 0.2471], ["In", 0.5, 0.0, 0.2471], ["In", 0.75, 0.25, 0.2471], ["In", 0.5, 0.5, 0.2471], ["In", 0.75, 0.75, 0.2471], ["P", 0.125, 0.375, 0.2059], ["P", 0.375, 0.125, 0.2059], ["P", 0.125, 0.875, 0.2059], ["P", 0.375, 0.625, 0.2059], ["P", 0.625, 0.375, 0.2059], ["P", 0.875, 0.125, 0.2059], ["P", 0.625, 0.875, 0.2059], ["P", 0.875, 0.625, 0.2059], ["In", 0.0, 0.25, 0.1647], ["In", 0.25, 0.0, 0.1647], ["In", 0.0, 0.75, 0.1647], ["In", 0.25, 0.5, 0.1647], ["In", 0.5, 0.25, 0.1647], ["In", 0.75, 0.0, 0.1647], ["In", 0.5, 0.75, 0.1647], ["In", 0.75, 0.5, 0.1647], ["P", 0.125, 0.125, 0.1236], ["P", 0.375, 0.375, 0.1236], ["P", 0.125, 0.625, 0.1236], ["P", 0.375, 0.875, 0.1236], ["P", 0.625, 0.125, 0.1236], ["P", 0.875, 0.375, 0.1236], ["P", 0.625, 0.625, 0.1236], ["P", 0.875, 0.875, 0.1236], ["In", 0.0027, 0.9926, 0.0797], ["In", 0.25, 0.2469, 0.0829], ["In", 0.005, 0.4982, 0.083], ["In", 0.2483, 0.7505, 0.0806], ["In", 0.5029, 0.9944, 0.0838], ["In", 0.7526, 0.2495, 0.0837], ["In", 0.4982, 0.5053, 0.0825], ["In", 0.7527, 0.7518, 0.0821], ["P", 0.1345, 0.3779, 0.0406], ["P", 0.367, 0.1082, 0.0435], ["P", 0.1076, 0.8487, 0.0376], ["P", 0.3818, 0.6289, 0.0383], ["P", 0.632, 0.3815, 0.043], ["P", 0.8672, 0.1256, 0.0402], ["P", 0.6314, 0.8832, 0.0405], ["P", 0.8808, 0.6234, 0.0437], ["In", 0.997, 0.2568, 0.0053], ["In", 0.2308, 0.9853, 0.0042], ["In", 0.9803, 0.6988, 0.9847], ["In", 0.2698, 0.4882, 0.9984], ["In", 0.4986, 0.2458, 0.0148], ["In", 0.7194, 0.0314, 0.9966], ["In", 0.5181, 0.7504, 0.999], ["In", 0.7609, 0.5003, 0.0012], ["B", 0.3823, 0.223, 0.8473], ["B", 0.5839, 0.8028, 0.7356], ["B", 0.8455, 0.5436, 0.7714], ["O", 0.3066, 0.2836, 0.8681], ["O", 0.672, 0.9961, 0.4667], ["B", 0.0784, 0.0469, 0.7613], ["O", 0.03, 0.1836, 0.6042], ["B", 0.032, 0.2866, 0.9144], ["O", 0.8013, 0.0649, 0.6141], ["B", 0.3048, 0.2879, 0.7295], ["O", 0.6436, 0.49, 0.726], ["B", 0.4167, 0.6053, 0.7053], ["B", 0.4226, 0.6231, 0.7732], ["B", 0.1429, 0.3403, 0.4843], ["O", 0.4912, 0.5379, 0.786], ["B", 0.2757, 0.7705, 0.5592], ["B", 0.6845, 0.8638, 0.5547], ["O", 0.7613, 0.3178, 0.9291], ["O", 0.2471, 0.5401, 0.8645], ["O", 0.0978, 0.5069, 0.5779], ["B", 0.0971, 0.3269, 0.742], ["O", 0.1014, 0.6705, 0.6495], ["B", 0.637, 0.1076, 0.4588], ["O", 0.0437, 0.0657, 0.7252], ["B", 0.1955, 0.844, 0.8611], ["B", 0.2108, 0.9858, 0.9137], ["O", 0.9804, 0.5235, 0.6313], ["O", 0.1895, 0.0659, 0.6098], ["O", 0.1432, 0.6442, 0.909], ["O", 0.2665, 0.2856, 0.9337], ["O", 0.9006, 0.2355, 0.8169], ["O", 0.1068, 0.0333, 0.9265], ["B", 0.4167, 0.7573, 0.4612], ["O", 0.6264, 0.3852, 0.521], ["O", 0.9413, 0.8405, 0.9568], ["O", 0.8816, 0.3801, 0.9771], ["O", 0.1998, 0.8777, 0.897], ["B", 0.3699, 0.9485, 0.5556], ["O", 0.9506, 0.8822, 0.5019], ["O", 0.2229, 0.8234, 0.6582], ["O", 0.8859, 0.8363, 0.6315], ["O", 0.494, 0.7676, 0.4895], ["B", 0.3288, 0.498, 0.8421], ["B", 0.8103, 0.1438, 0.5925], ["O", 0.7339, 0.3388, 0.8366], ["O", 0.8278, 0.6138, 0.9582], ["B", 0.0731, 0.1495, 0.4646], ["B", 0.2265, 0.9288, 0.797], ["O", 0.7679, 0.825, 0.4764], ["B", 0.3549, 0.3509, 0.7939], ["O", 0.4468, 0.9847, 0.9079], ["O", 0.5956, 0.1516, 0.9744], ["B", 0.2972, 0.0915, 0.5991], ["B", 0.7334, 0.4238, 0.512], ["O", 0.155, 0.2265, 0.4829], ["O", 0.3409, 0.0547, 0.5656], ["B", 0.005, 0.51, 0.7247], ["O", 0.2902, 0.9642, 0.9492], ["O", 0.8869, 0.3819, 0.4317], ["B", 0.0959, 0.1127, 0.6261], ["B", 0.7292, 0.4456, 0.8221], ["B", 0.8746, 0.3042, 0.5505], ["O", 0.3829, 0.8473, 0.4385], ["B", 0.9817, 0.2125, 0.7908], ["B", 0.9192, 0.8479, 0.6679], ["B", 0.9481, 0.6728, 0.543], ["O", 0.2982, 0.4368, 0.8113], ["B", 0.233, 0.276, 0.8968], ["O", 0.9515, 0.5278, 0.7577], ["O", 0.432, 0.1252, 0.8593], ["O", 0.7102, 0.1956, 0.4616], ["B", 0.1808, 0.5932, 0.9409], ["B", 0.9774, 0.9627, 0.4756], ["O", 0.1849, 0.9189, 0.8321], ["O", 0.2799, 0.5367, 0.944], ["O", 0.639, 0.1766, 0.9091], ["B", 0.7215, 0.9251, 0.491], ["O", 0.6529, 0.8705, 0.7155], ["O", 0.1661, 0.3209, 0.5867], ["B", 0.3833, 0.059, 0.8864], ["O", 0.0313, 0.841, 0.6768], ["O", 0.1238, 0.7563, 0.4722], ["O", 0.2255, 0.7969, 0.5256], ["O", 0.3683, 0.6182, 0.7397], ["B", 0.5238, 0.5211, 0.8226], ["B", 0.9652, 0.3262, 0.4538], ["O", 0.289, 0.4775, 0.5954], ["O", 0.0827, 0.4239, 0.7211], ["O", 0.5057, 0.0059, 0.6276], ["O", 0.86, 0.7171, 0.5243], ["O", 0.8061, 0.9875, 0.9511], ["O", 0.9262, 0.7145, 0.46], ["B", 0.4276, 0.7085, 0.6445], ["O", 0.6564, 0.6195, 0.4364], ["O", 0.8439, 0.8659, 0.6962], ["O", 0.0831, 0.6377, 0.4243], ["O", 0.8114, 0.2043, 0.8754], ["O", 0.2335, 0.4028, 0.4964], ["O", 0.7233, 0.9418, 0.5287], ["O", 0.6964, 0.8648, 0.6513], ["O", 0.5319, 0.1172, 0.4438], ["O", 0.8206, 0.4863, 0.8034], ["B", 0.3205, 0.5901, 0.5965], ["B", 0.7376, 0.6865, 0.961], ["O", 0.1297, 0.1236, 0.428], ["O", 0.2028, 0.7306, 0.8523], ["B", 0.2671, 0.9199, 0.6743], ["O", 0.7386, 0.8454, 0.5868], ["B", 0.7378, 0.2328, 0.9032], ["B", 0.7307, 0.8671, 0.6877], ["O", 0.83, 0.3804, 0.5262], ["B", 0.457, 0.9134, 0.6439], ["O", 0.2708, 0.6626, 0.5716], ["O", 0.3796, 0.9403, 0.6713], ["B", 0.3725, 0.2887, 0.9488], ["B", 0.567, 0.1855, 0.9386], ["O", 0.9322, 0.9473, 0.4407], ["O", 0.3874, 0.3443, 0.982], ["O", 0.9884, 0.311, 0.5555], ["B", 0.5062, 0.835, 0.5203], ["B", 0.8649, 0.3579, 0.9399], ["B", 0.6597, 0.5449, 0.464], ["O", 0.0476, 0.0501, 0.4853], ["O", 0.3692, 0.6544, 0.4527], ["O", 0.5933, 0.6856, 0.7338], ["B", 0.1313, 0.7493, 0.5109], ["O", 0.746, 0.5113, 0.4866], ["O", 0.4085, 0.7179, 0.7946], ["O", 0.0492, 0.3946, 0.4693], ["B", 0.819, 0.2599, 0.8416], ["O", 0.0189, 0.2087, 0.9436], ["O", 0.0585, 0.6891, 0.532], ["O", 0.9274, 0.6098, 0.5745], ["O", 0.642, 0.6387, 0.9777], ["O", 0.1175, 0.5995, 0.9738], ["O", 0.1918, 0.263, 0.7349], ["O", 0.3512, 0.3733, 0.4429], ["O", 0.0164, 0.2975, 0.7674], ["O", 0.2704, 0.0685, 0.8918], ["B", 0.0227, 0.5893, 0.6591], ["B", 0.0381, 0.7012, 0.4526], ["B", 0.1996, 0.6393, 0.8755], ["O", 0.4606, 0.2304, 0.9326], ["O", 0.3367, 0.9045, 0.7883], ["O", 0.1614, 0.9707, 0.7687], ["O", 0.3653, 0.1511, 0.6227], ["O", 0.4657, 0.5064, 0.6944], ["B", 0.0849, 0.1111, 0.9518], ["O", 0.5515, 0.3287, 0.7028], ["B", 0.3379, 0.3852, 0.4813], ["O", 0.5009, 0.8541, 0.7558], ["B", 0.4032, 0.9353, 0.94], ["B", 0.4138, 0.8249, 0.7793], ["O", 0.429, 0.3803, 0.5053], ["O", 0.3314, 0.8568, 0.5761], ["B", 0.1024, 0.046, 0.6931], ["B", 0.1852, 0.436, 0.5863], ["O", 0.2054, 0.9959, 0.6936], ["O", 0.36, 0.349, 0.756], ["O", 0.5161, 0.1742, 0.6647], ["O", 0.4389, 0.9284, 0.5257], ["B", 0.1171, 0.779, 0.6617], ["B", 0.668, 0.5973, 0.7381], ["B", 0.4742, 0.2531, 0.689], ["O", 0.4761, 0.806, 0.6318], ["O", 0.0264, 0.1061, 0.7894], ["B", 0.5364, 0.4125, 0.4992], ["O", 0.7694, 0.6156, 0.7548], ["O", 0.1188, 0.2821, 0.89], ["O", 0.4099, 0.6953, 0.6818], ["B", 0.0624, 0.2704, 0.5821], ["B", 0.551, 0.4422, 0.7087], ["O", 0.4014, 0.6211, 0.621], ["O", 0.9668, 0.2133, 0.4559], ["O", 0.4084, 0.2643, 0.8126], ["O", 0.9519, 0.3686, 0.9142], ["B", 0.0038, 0.5478, 0.5942], ["B", 0.773, 0.8548, 0.6224], ["B", 0.4621, 0.1105, 0.6387], ["O", 0.6352, 0.5084, 0.8301], ["O", 0.3616, 0.248, 0.6992], ["B", 0.8337, 0.8755, 0.9526], ["O", 0.7396, 0.7996, 0.9538], ["O", 0.9866, 0.5794, 0.695], ["O", 0.4425, 0.5163, 0.8498], ["O", 0.0567, 0.0904, 0.6607], ["O", 0.1144, 0.1128, 0.9886], ["B", 0.8804, 0.788, 0.4932], ["O", 0.4639, 0.8708, 0.9628], ["O", 0.5563, 0.4838, 0.4686], ["O", 0.5879, 0.8055, 0.5454], ["O", 0.8055, 0.2285, 0.5688]]}, "definitions": "The barrier for holes is the channel's valence edge less the insulator's, and that for electrons is the insulator's conduction edge less the channel's. By our own rule, the glass's valence edge passes over one filled level for every 20 anions, which in oxides usually puts it 0.2 to 0.7 eV under the highest, and with nitrogen can put it further. Its conduction edge passes over up to as many empty levels that are spread over fewer than ten atoms.", "run_times": ["r²SCAN and HSE06 on the channel's crystal in our DFT code (8 atoms): 28 s on 16 vCPUs (AMD EPYC).", "melt, quench and vibrations of the glass with PET-MAD, 6 runs (130 atoms): 1,594 to 1,760 s each on 4 vCPUs (Intel Xeon).", "r²SCAN relaxation of the glass in our DFT code, 6 runs (130 atoms): 505 to 1,236 s each on 16 vCPUs (AMD EPYC, Intel Xeon).", "levels of the glass in our DFT code, once with HSE06 and twice with dielectric-dependent PBE0, 6 runs (130 atoms): 222 to 370 s each on 16 vCPUs (AMD EPYC, Intel Xeon).", "melt and quench of the insulator on the channel with PET-MAD, 10 runs (280 atoms): 940 to 2,915 s each on 16 vCPUs (AMD EPYC, Intel Xeon).", "r²SCAN relaxation of the stack in our DFT code, 10 runs (280 atoms): 222 to 887 s each on 16 vCPUs (AMD EPYC, Intel Xeon)."]}